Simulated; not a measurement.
{"film": "amorphous Ga–Zn oxide (Ga:Zn = 1:5)", "defect": "none", "method": "Plane-wave PAW DFT in VASP 6.6.1, with the potentials In_d, Ga_d_GW, Zn, O and H, at 450 eV, in a periodic amorphous cell of about 72 metal atoms, made self-consistent at the one k-point (¼, ¼, ¼). Each run begins with a rough one in PBEsol, which in a charged cell gives a BRMIX warning, as it starts from neutral atoms. Every run is a single point at a structure that r²SCAN relaxed in our DFT code, in a cell that a learned potential had quenched. r²SCAN and LAK are meta-GGAs, and HSE06 is a screened hybrid. A quadrupole coupling, as NMR sees it, is C_Q = eQV_zz/h, where V_zz is the largest principal value in size of the electric field gradient at the nucleus, with the atoms at rest and no spin. η is that tensor's asymmetry, from 0 to 1, and near 1 the sign of C_Q means little. Q is 2.85783 for ²H, −25.58 for ¹⁷O, 772 for ¹¹⁵In, 107 for ⁷¹Ga and 122 for ⁶⁷Zn, in mb (Pyykkö, Mol. Phys. 116, 1328, 2018), the last good to 8%. The cores are frozen, so their polarisation is left out. Semicore r²SCAN frees the s and p shells under the metals' d shells, with their _sv_GW potentials at 520 eV. In, Ga and Zn count as bonded to O within 2.65, 2.35 and 2.5 Å, and to H within 2.45, 2.2 and 2.25, and H to O within 1.3.", "film's_making": "The film is modelled by 7 cubic, periodic and stoichiometric cells of 150 atoms, with no surface and no hydrogen of their own. A learned potential cooled each from a melt, at 30 K/ps from 1,900 to 700 K, at no pressure. Most compositions were cooled more slowly, but those like this one then tend to crystallise. 1 more of this film's cells was dropped for beginning to crystallise. r²SCAN relaxed the cells to zero pressure, though a cube keeps a shear stress of about 1 GPa, and aged them: it put a vacancy (neutral, and +2) or a proton at each O, or a hydride beside each metal atom, relaxed, undid that and relaxed again, and kept any form that was over 0.04 eV lower with no O–O or metal–metal bond. A wider search can still find lower ones. A sputtered or ALD film isn't made so, and its structure may differ.", "known_errors": "Against PySCF's r²SCAN with all electrons in 11 small molecules, the gradients at In, Ga and Zn were on average 10 to 12% too small with the usual potentials, and 2 to 4% with semicore ones, which free the next s and p shells. With either they were about 4% too small at O, and 3% too large at H. In four cells of amorphous InGaZnO₄, semicore potentials raised In's by 10%, Ga's by 9% and Zn's by 4%. No value here is corrected for that. In five defects' cells with the usual potentials, a cutoff of 600 eV or four k-points moved an element's in r²SCAN by under 1% on average. No larger cell was tried, and no second code has repeated a film.", "lab_check": "Against seven measured couplings of Zn, Ga and O in crystalline oxides and hydroxides, r²SCAN's median miss was 20%, which misses our bar of 15%, LAK's 20% and HSE06's 18%. r²SCAN's were 20 to 26% too small at three Ga, 43% at the one Zn, and up to 17% too large at three O. With semicore potentials, which we tried afterwards, its median miss was 18%. We found none at In or H, or in a film.", "series": "Quadrupole couplings: perfect cells of amorphous Ga–Zn oxide (Ga:Zn = 1:5)", "cell": {"name": "cell 1", "atoms": "Ga12 Zn60 O78", "side_Å": 12.43, "film's_density_g/cm³": 5.27}, "⁷¹Ga": {"columns": "the atom (and its neighbours), its shortest and longest bonds in Å, C_Q in MHz in r²SCAN, LAK, HSE06 and semicore r²SCAN, and η in r²SCAN", "rows": ["0 (4 O) 1.80 1.87 11.6 11.6 11.9 12.3 0.71", "1 (4 O) 1.83 1.93 13.6 13.7 14.2 15.0 0.90", "2 (4 O) 1.78 1.88 -20.4 -20.4 -21.3 -22.6 0.48", "3 (4 O) 1.83 1.90 22.2 22.0 22.7 24.7 0.21", "4 (4 O) 1.78 1.96 28.4 28.5 29.5 30.6 0.14", "5 (4 O) 1.82 1.91 17.7 17.7 18.4 19.8 0.82", "6 (4 O) 1.81 1.91 14.4 14.4 15.1 15.8 0.25", "7 (5 O) 1.87 2.08 8.7 9.0 9.0 9.8 0.13", "8 (4 O) 1.80 1.87 15.9 15.9 16.3 17.2 0.22", "9 (4 O) 1.79 1.86 -6.8 -6.7 -7.1 -7.1 0.51", "10 (4 O) 1.78 1.97 26.7 26.9 28.0 29.4 0.34", "11 (4 O) 1.80 1.86 17.9 17.9 18.6 19.2 0.54"], "mean_size_of_C_Q_MHz": {"all": {"r²SCAN": 17.0, "LAK": 17.1, "HSE06": 17.7, "semicore r²SCAN": 18.6}, "the 11 with 4 O": {"r²SCAN": 17.8, "LAK": 17.8, "HSE06": 18.5, "semicore r²SCAN": 19.4}}}, "⁶⁷Zn": {"columns": "the atom (and its neighbours), its shortest and longest bonds in Å, C_Q in MHz in r²SCAN, LAK, HSE06 and semicore r²SCAN, and η in r²SCAN", "rows": ["12 (4 O) 1.94 2.04 12.8 13.0 13.3 13.5 0.84", "13 (4 O) 1.96 2.03 43.6 44.5 43.9 44.9 0.06", "14 (4 O) 1.94 2.19 23.0 23.7 23.7 23.9 0.23", "15 (4 O) 1.94 2.03 -21.1 -21.4 -22.2 -22.2 0.37", "16 (3 O) 1.83 2.06 45.0 45.5 46.2 47.4 0.91", "17 (4 O) 1.96 2.00 15.7 16.0 15.9 16.1 0.29", "18 (4 O) 1.90 2.02 17.7 17.9 18.1 18.2 0.60", "19 (4 O) 1.91 2.04 18.1 18.4 18.7 18.1 0.86", "20 (4 O) 1.89 2.13 34.4 34.8 34.9 36.2 0.10", "21 (5 O) 1.95 2.28 -26.1 -26.7 -27.1 -26.5 0.75", "22 (4 O) 1.93 2.04 20.6 21.1 21.0 20.6 0.51", "23 (4 O) 1.94 2.08 12.7 13.0 13.0 13.2 0.56", "24 (4 O) 1.94 2.00 -10.4 -10.6 -11.1 -11.7 0.68", "25 (4 O) 1.93 2.06 -14.9 -15.0 -15.6 -15.7 0.40", "26 (4 O) 1.97 2.00 11.1 11.3 11.3 11.6 0.31", "27 (4 O) 1.88 2.09 -24.6 -24.9 -25.8 -25.2 0.29", "28 (4 O) 1.93 2.06 20.8 21.2 21.4 21.7 0.65", "29 (4 O) 1.90 2.03 -24.9 -25.1 -26.0 -25.6 0.72", "30 (3 O) 1.85 1.91 55.2 55.9 56.0 56.9 0.32", "31 (4 O) 1.89 2.03 -6.2 -6.4 -6.3 -6.0 0.40", "32 (3 O) 1.86 1.92 54.9 55.8 55.6 56.3 0.29", "33 (4 O) 1.91 1.97 -18.9 -19.1 -19.7 -18.6 0.68", "34 (4 O) 1.95 2.10 17.9 18.3 18.2 18.1 0.59", "35 (4 O) 1.95 2.06 15.6 15.9 16.0 16.7 0.75", "36 (4 O) 1.94 2.07 -16.5 -16.8 -17.3 -17.9 0.76", "37 (4 O) 1.93 2.11 29.3 30.0 29.9 30.8 0.48", "38 (4 O) 1.92 2.01 15.3 15.7 15.8 -15.5 0.96", "39 (4 O) 1.93 2.05 23.1 23.5 23.6 23.4 0.35", "40 (4 O) 1.90 2.06 -24.7 -24.7 -26.4 -26.5 0.06", "41 (4 O) 1.91 2.05 22.9 23.1 23.5 23.2 0.93", "42 (4 O) 1.95 2.04 14.8 15.1 15.0 15.2 0.41", "43 (4 O) 1.93 2.07 13.4 13.5 13.6 13.6 0.72", "44 (4 O) 1.89 2.01 -16.2 -16.4 -16.9 -15.2 0.67", "45 (4 O) 1.96 2.10 26.4 26.9 26.8 27.9 0.11", "46 (4 O) 1.93 2.11 -21.4 -21.6 -22.3 -21.6 0.77", "47 (4 O) 1.96 2.02 16.6 17.0 16.9 17.0 0.55", "48 (4 O) 1.92 2.06 23.5 23.9 23.7 25.2 0.55", "49 (4 O) 1.90 2.30 32.7 33.2 33.1 32.9 0.59", "50 (4 O) 1.96 2.17 -14.7 -15.0 -15.3 -15.2 0.98", "51 (4 O) 1.91 2.02 23.7 24.0 24.1 23.7 0.49", "52 (4 O) 1.88 2.17 27.2 27.8 27.7 28.1 0.81", "53 (4 O) 1.91 2.02 -19.8 -20.0 -20.7 -18.8 0.61", "54 (4 O) 1.94 2.02 -13.0 -13.1 -13.6 -13.5 0.87", "55 (4 O) 1.92 1.99 15.3 15.6 15.7 15.7 0.70", "56 (4 O) 1.89 2.06 -27.1 -27.3 -28.2 -27.3 0.50", "57 (4 O) 1.92 2.15 21.1 21.4 21.7 21.5 0.15", "58 (4 O) 1.85 2.03 -24.1 -24.3 -25.0 -24.6 0.63", "59 (4 O) 1.91 2.02 23.9 24.2 24.2 24.9 0.13", "60 (4 O) 1.96 2.03 -17.3 -17.6 -18.3 -18.8 0.75", "61 (5 O) 1.92 2.30 -18.2 -18.6 -19.1 -18.5 0.75", "62 (4 O) 1.94 2.01 21.4 21.6 21.8 22.3 0.68", "63 (4 O) 1.89 2.13 27.8 28.3 28.3 27.9 0.76", "64 (4 O) 1.90 2.10 37.9 38.5 38.5 38.6 0.52", "65 (4 O) 1.91 2.03 13.8 13.9 14.2 14.6 0.57", "66 (4 O) 1.90 2.04 -18.9 -19.2 -20.1 -20.4 0.10", "67 (5 O) 2.05 2.18 15.6 16.1 15.8 16.2 0.75", "68 (4 O) 1.92 2.04 18.4 18.8 18.6 18.7 0.38", "69 (4 O) 1.89 2.08 -32.9 -33.0 -34.8 -33.5 0.45", "70 (4 O) 1.90 2.06 27.5 28.0 27.7 29.1 0.42", "71 (4 O) 1.94 2.15 20.9 21.2 21.7 21.8 0.49"], "mean_size_of_C_Q_MHz": {"all": {"r²SCAN": 22.4, "LAK": 22.7, "HSE06": 23.0, "semicore r²SCAN": 23.1}, "the 3 with 3 O": {"r²SCAN": 51.7, "LAK": 52.4, "HSE06": 52.6, "semicore r²SCAN": 53.6}, "the 54 with 4 O": {"r²SCAN": 20.9, "LAK": 21.2, "HSE06": 21.5, "semicore r²SCAN": 21.5}, "the 3 with 5 O": {"r²SCAN": 20.0, "LAK": 20.5, "HSE06": 20.7, "semicore r²SCAN": 20.4}}}, "¹⁷O": {"columns": "the atom (and its neighbours), its shortest and longest bonds in Å, C_Q in MHz in r²SCAN, LAK, HSE06 and semicore r²SCAN, and η in r²SCAN", "rows": ["72 (GaZn2) 1.79 1.91 3.55 3.27 3.76 3.56 0.65", "73 (Zn4) 1.90 2.03 -1.83 -1.81 -1.84 -1.83 0.97", "74 (GaZn2) 1.80 1.91 -2.50 -2.35 -2.62 -2.50 0.91", "75 (Ga2Zn) 1.78 2.00 5.12 4.70 5.33 5.13 0.66", "76 (Zn4) 1.89 2.19 -3.22 -3.15 -3.24 -3.20 0.69", "77 (GaZn2) 1.81 1.96 -4.61 -4.29 -4.82 -4.61 0.93", "78 (Ga2Zn) 1.86 2.00 4.15 3.87 4.26 4.15 0.26", "79 (GaZn2) 1.81 1.93 3.86 3.45 4.07 3.87 0.66", "80 (Zn4) 1.88 2.14 2.43 2.21 2.54 2.43 0.16", "81 (GaZn2) 1.84 1.95 3.90 -3.69 -4.01 3.89 0.98", "82 (Zn4) 1.95 2.07 -1.66 -1.58 -1.73 -1.66 0.45", "83 (Zn3) 1.85 1.95 4.70 4.44 4.81 4.69 0.15", "84 (GaZn2) 1.84 1.96 -3.97 -3.78 -4.13 -3.96 0.94", "85 (GaZn3) 1.88 2.04 3.00 2.81 3.13 3.01 0.23", "86 (Ga2Zn) 1.80 1.96 5.37 4.92 5.59 5.37 0.60", "87 (GaZn2) 1.87 1.96 3.32 3.21 3.41 3.32 0.22", "88 (GaZn3) 1.83 2.30 2.47 2.26 2.62 2.47 0.18", "89 (Ga2Zn) 1.80 1.97 5.49 5.06 5.72 5.51 0.46", "90 (Zn4) 1.92 2.03 1.56 1.40 1.65 1.54 0.23", "91 (Ga2Zn2) 1.90 2.15 -2.75 2.64 -2.88 -2.76 0.99", "92 (GaZn3) 1.92 2.08 2.08 1.94 2.15 2.07 0.45", "93 (Zn4) 1.93 2.06 3.36 3.06 3.52 3.34 0.46", "94 (Zn4) 1.91 1.97 0.92 0.77 1.01 0.93 0.43", "95 (Zn4) 1.90 2.02 1.59 1.51 1.64 1.58 0.83", "96 (GaZn3) 1.86 2.19 -2.20 -2.04 -2.33 -2.20 0.61", "97 (GaZn2) 1.83 1.94 5.26 4.88 5.46 5.26 0.80", "98 (GaZn3) 1.87 2.06 2.19 2.13 2.21 2.19 0.63", "99 (Zn5) 2.02 2.30 -1.69 -1.62 -1.76 -1.67 0.76", "100 (Zn4) 1.94 2.03 -2.06 -1.91 -2.15 -2.04 0.21", "101 (GaZn3) 1.88 2.11 -2.87 -2.74 -3.00 -2.88 0.91", "102 (GaZn3) 1.87 2.03 2.51 -2.43 2.62 2.50 0.97", "103 (Zn4) 1.89 2.00 -1.30 -1.21 -1.34 -1.28 0.16", "104 (GaZn2) 1.85 1.98 4.69 4.45 4.84 4.68 0.14", "105 (Zn4) 1.92 2.11 2.99 2.75 3.13 2.99 0.51", "106 (GaZn3) 1.91 2.05 3.07 2.89 3.17 3.06 0.72", "107 (Zn4) 1.97 2.03 3.87 3.60 4.06 3.86 0.31", "108 (Zn4) 1.93 2.02 1.67 1.65 1.68 1.67 0.30", "109 (GaZn2) 1.78 1.95 4.33 4.01 4.51 4.31 0.61", "110 (GaZn3) 1.88 2.02 2.95 2.81 3.06 2.96 0.04", "111 (Zn3) 1.90 1.94 -2.37 -2.19 2.50 -2.36 0.99", "112 (Zn3) 1.89 1.92 4.47 4.30 4.58 4.45 0.23", "113 (Zn4) 1.91 2.10 2.82 2.68 2.87 2.80 0.56", "114 (GaZn3) 1.87 2.08 -3.05 -2.87 -3.18 -3.06 0.45", "115 (GaZn3) 1.93 2.17 3.05 2.86 3.17 3.05 0.49", "116 (Zn4) 2.00 2.07 -3.89 -3.67 -4.01 -3.86 0.41", "117 (Zn4) 1.92 2.15 2.85 2.79 2.87 2.85 0.58", "118 (Ga2Zn) 1.83 2.13 -5.37 -5.08 -5.59 -5.39 0.93", "119 (GaZn3) 1.81 2.20 3.45 3.17 3.60 3.44 0.24", "120 (GaZn3) 1.87 2.06 -2.02 -1.93 -2.10 -2.02 0.75", "121 (GaZn3) 1.91 2.03 -1.81 -1.73 -1.91 -1.82 0.57", "122 (GaZn3) 1.81 2.06 3.88 3.71 4.00 3.89 0.70", "123 (GaZn3) 1.92 2.15 -2.31 -2.19 -2.44 -2.33 0.12", "124 (Zn4) 1.96 2.04 2.09 1.96 2.19 2.09 0.77", "125 (Zn3) 1.93 1.96 4.32 4.07 4.46 4.31 0.58", "126 (GaZn3) 1.88 2.17 -2.42 -2.31 -2.52 -2.41 0.98", "127 (Zn4) 1.95 2.02 0.87 0.88 0.83 0.85 0.80", "128 (Zn4) 1.94 2.06 -2.76 -2.61 -2.85 -2.74 0.77", "129 (Zn4) 1.91 2.05 1.85 1.71 1.92 1.83 0.47", "130 (GaZn3) 1.91 2.08 2.07 1.95 2.15 2.06 0.78", "131 (Zn4) 1.89 1.96 -1.25 -1.20 -1.27 -1.25 0.29", "132 (Zn4) 1.89 2.10 -2.51 -2.45 -2.58 -2.50 0.98", "133 (GaZn3) 1.88 2.28 3.38 3.21 3.52 3.38 0.59", "134 (Zn4) 1.91 2.00 1.40 1.38 1.42 1.40 0.21", "135 (GaZn3) 1.83 2.18 -2.95 -2.80 -3.10 -2.97 0.34", "136 (Zn4) 1.95 2.02 1.83 1.81 1.84 1.83 0.36", "137 (GaZn2) 1.78 1.91 4.41 4.05 4.62 4.42 0.89", "138 (GaZn2) 1.82 1.97 5.25 4.97 5.38 5.24 0.44", "139 (Zn4) 1.90 2.06 0.49 -0.54 0.51 0.50 0.95", "140 (GaZn2) 1.82 1.97 5.29 4.93 5.45 5.27 0.25", "141 (Zn4) 1.97 2.09 1.42 1.35 1.48 1.40 0.20", "142 (Zn3) 1.90 1.94 4.53 4.32 4.66 4.51 0.62", "143 (Zn3) 1.83 1.95 6.36 6.01 6.51 6.36 0.23", "144 (Zn4) 1.95 2.04 1.90 1.80 1.92 1.87 0.54", "145 (Zn4) 1.89 2.06 4.72 4.41 4.87 4.72 0.16", "146 (Ga2Zn2) 1.84 2.13 0.70 0.68 0.76 0.71 0.86", "147 (GaZn3) 1.86 2.08 -2.04 -1.88 -2.17 -2.04 0.81", "148 (GaZn3) 1.85 2.09 1.48 1.34 1.61 1.49 0.48", "149 (Zn4) 1.88 2.06 2.31 2.19 2.36 2.30 0.92"], "mean_size_of_C_Q_MHz": {"all": {"r²SCAN": 2.99, "LAK": 2.81, "HSE06": 3.1, "semicore r²SCAN": 2.98}, "the 24 with 3 metals": {"r²SCAN": 4.47, "LAK": 4.18, "HSE06": 4.63, "semicore r²SCAN": 4.46}, "the 53 with 4 metals": {"r²SCAN": 2.34, "LAK": 2.21, "HSE06": 2.43, "semicore r²SCAN": 2.34}}}, "run_times": ["r²SCAN ground state, with core levels and field gradients, in VASP (150 atoms): 291 s on 16 vCPUs (Intel Xeon).", "LAK ground state, with core levels and field gradients, in VASP (150 atoms): 472 s on 16 vCPUs (AMD EPYC).", "HSE06 ground state, with core levels and field gradients, in VASP (150 atoms): 2,585 s on 16 vCPUs (AMD EPYC).", "semicore r²SCAN ground state, with core levels and field gradients, in VASP (150 atoms): 2,586 s on 16 vCPUs (AMD EPYC)."]}